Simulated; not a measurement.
{"fragment": "Ir(C2H4)2Cp", "formula": "IrC9H13", "covered_by": "(Cp)*, 2 in the cell, or 1.2 a nm²", "abbreviations": {"Cp": "cyclopentadienyl, C5H5"}, "face": "Ir(111)", "about": "Part of a network of reactions for the thermal atomic layer deposition of Ir on itself. The slab was cut from the crystal at rev-vdW-DF2's lattice (a = 3.859 Å), and is 11.1 Å thick, with its lowest 67% of atoms held. In rev-vdW-DF2's tests of this slab with Cl, CO and an adatom, a finer k-mesh than the energies' moved an energy of adsorption by up to 0.02 eV (1.0%), a wider cell (where the site was the same) by 0.05 eV (2.3%), and more held layers by 0.06 eV (2.9%), where the percentages are of those energies' mean size.", "method": "Plane-wave PAW DFT in our DFT code. rev-vdW-DF2 made the structures and vibrations, from starts that learned potentials proposed, and r²SCAN+rVV10, optB88-vdW and RPBE are single points on those structures. optB88-vdW is close kin to rev-vdW-DF2, so their agreement shows little. RPBE has no dispersion, so it binds large fragments too weakly, to the slab and to each other. A star marks what is adsorbed. Energies are electronic, with no zero-point energy unless they say so. PET-MAD ran with D3 dispersion. The slab is Ir150, with its lowest 100 atoms held, in a cell of 1.61 nm² by 35 Å, with a dipole correction. Its k-mesh is 2×2 shifted for structures and 3×3 shifted for energies, which are extrapolated from a Gaussian smearing of 0.2 eV. Each energy had a search for lower electronic states. rev-vdW-DF2's also tested for a magnet, and the other methods have spin only where it found one. In a bond or a structure the slab's atoms are marked (s) and the layer's (l), and z is from the slab's highest atom under the layer alone. Atoms count as bonded within 1.22 times the sum of their covalent radii plus 0.1 Å, and hollows of different stacking aren't told apart. Wavenumbers are with the slab held still, so by the reduced mass the stretch of a bond to one of its atoms is too low, by up to about half where that atom is much the lighter. The layer is held still too, so the stretch of a heavy atom's bond to one of its light atoms can be several times too low. The layer's copies are spectators, and whatever the equation names is added to them. Every structure has that same count, which stay whole on the slab but are arranged anew, and its energy is taken against the layer alone, as its own search arranged it, which needn't be the lowest way. What is added can squeeze the spectators into the rest of a small cell, which can cost more than on a wide face at this coverage. Only a metal atom that is added, bare or in a complex, may bond to spectators, and not if one of its ligands is their like. Any other bond to one counts as another species, and so as another step. Whether such a layer would form, or last at a process's temperature, isn't tested here.", "the_layer_alone_in_rev-vdW-DF2": {"copies_by_their_bonds": {"C to 1 Ir (×5)": 2}}, "known_errors": ["Against 9 binding energies of H, O and small molecules on Ru, Rh and Ir, derived from measurements, the mean absolute error was 0.33 eV (29% of the mean size) in rev-vdW-DF2, 0.49 (43%) in r²SCAN+rVV10, 0.33 (29%) in optB88-vdW and 0.29 (25%) in RPBE. In rev-vdW-DF2, all of them were too strong. RPBE's error is mostly that of NH₃ and two alkanes, which it binds too weakly or not at all. In rev-vdW-DF2, 7 differences between them of over 0.2 eV (0.61 on average) were 25% off, and 100% had the right sign. So rev-vdW-DF2 missed our pass mark (0.2 eV and 25%, with differences under 50% off and 85% right in sign). Trends between faces are barely tested. No measured case had a halogen, a precursor or a large ligand, or was on Mo or a compound.", "In all 26 whole reactions that were checked against tabulated enthalpies (of metal halides, carbonyls and RuO₄), all four methods put the way from the gaseous precursor to the film too far uphill, by a mean 1.6 to 1.9 eV a molecule (47% to 57% of the mean size). Their spread doesn't show this error, and how it's shared among the steps is unknown.", "That check is of clean faces. Among spectators only two values were checked, water's binding among O on Ru and CO's barrier to burning among O on Rh (with 0.44 of a layer, against the measured 0.5), and the mean absolute error was 0.18 eV (20% of the mean size) in rev-vdW-DF2, 0.33 (37%) in r²SCAN+rVV10, 0.18 (21%) in optB88-vdW and 0.27 (30%) in RPBE. These are too few for a pass.", "A lower arrangement may exist. A fragment that is no step's reactant has seldom had such a start.", "Of 161 random states and tops on covered faces, a search twice as long from another seed found one lower by over 0.1 eV for 29 (18%), by 1.12 eV at most, and only a higher one for 25. It found one for 1 of the 2 that had none.", "In 14 random cases with no spin in the narrower cells, VASP's r²SCAN+rVV10 gave the saddles' heights over their two ends within 0.008 eV of this program's on average (1.0% of their mean size), and 0.04 eV at worst."], "search": "The learned potential PET-MAD relaxed 56 starts, and then 32 changes to the lowest. The starts brought the free molecule down onto the layer or into a hole in it, or took its poses from the clean face, so a lower form may lie behind a barrier. Another learned potential relaxed the lowest again. DFT relaxed 5 of the proposed structures.", "reaction": "Ir(C2H4)2Cp(g) → Ir(C2H4)2(Cp)*", "its_energy_eV": {"covered": {"rev-vdW-DF2": -0.84, "r²SCAN+rVV10": -1.07, "optB88-vdW": -1.04, "RPBE": 0.42, "range": "1.49 eV, 177% of their mean size (0.23 eV without RPBE)", "signs": "differ, but only by RPBE's"}, "clean": {"rev-vdW-DF2": -1.07, "r²SCAN+rVV10": -1.4, "optB88-vdW": -1.12, "RPBE": 0.33}}, "rise_from_the_clean_face_eV": {"rev-vdW-DF2": 0.23, "r²SCAN+rVV10": 0.33, "optB88-vdW": 0.08, "RPBE": 0.09, "range": "0.25 eV, 137% of their mean size (0.25 eV without RPBE)", "signs": "agree"}, "in_rev-vdW-DF2": {"bonded": "no bond to the slab", "bonded_on_the_clean_face": "C to 1 Ir", "bonds_to_the_slab_Å": "none, and the nearest contact is 2.56 Å", "own_bonds_Å": {"Ir1–C2": 2.13, "Ir1–C5": 2.12, "C2–C5": 1.43, "Ir1–C8": 2.12, "Ir1–C11": 2.11, "C8–C11": 1.44, "Ir1–C14": 2.3, "Ir1–C16": 2.24, "C14–C16": 1.44, "Ir1–C18": 2.23, "C16–C18": 1.44, "Ir1–C20": 2.22, "C18–C20": 1.44, "Ir1–C22": 2.27, "C14–C22": 1.42, "C20–C22": 1.44}, "bader_charge_e": 0.01, "bader_charges_e": {"Ir1": 0.59, "C2": -0.1, "C5": -0.11, "C8": -0.1, "C11": -0.12, "C14": -0.09, "C16": -0.11, "C18": -0.09, "C20": -0.12, "C22": -0.1}, "work_function_eV": {"the_layer_alone": 4.5, "with_it": 4.28}, "wavenumbers_cm-1": "21 24 37 39 60 63 77 120 152 163 236 251 303 327 341 448 462 523 540 582 583 766 774 782 795 800 807 811 812 835 874 877 881 894 940 957 962 978 984 993 1034 1036 1096 1153 1161 1169 1170 1235 1325 1336 1386 1400 1405 1408 1450 1462 2895 2948 2986 3008 3023 3030 3063 3080 3081 3096 3130 3134 3156", "to_the_nearest_spectators_Å": ["H13–H(l) 2.44", "H6–H(l) 2.45"], "structure_Å": "Ir1 0.00 0.00 4.13; C2 -1.74 -1.09 4.69; H3 -2.48 -0.52 5.25; H4 -1.49 -2.05 5.15; C5 -1.67 -0.97 3.26; H6 -2.35 -0.29 2.73; H7 -1.38 -1.84 2.65; C8 -1.15 1.73 4.50; H9 -2.22 1.53 4.65; H10 -0.73 2.39 5.27; C11 -0.63 1.77 3.17; H12 0.21 2.42 2.93; H13 -1.29 1.60 2.30; C14 1.81 -1.29 3.53; H15 1.79 -1.99 2.69; C16 1.42 -1.56 4.89; H17 1.09 -2.52 5.27; C18 1.59 -0.36 5.66; H19 1.44 -0.25 6.73; C20 2.02 0.67 4.76; H21 2.24 1.70 5.01; C22 2.17 0.08 3.45; H23 2.45 0.61 2.53; H(l) -3.17 3.16 2.42; H(l) -4.45 0.94 2.42"}, "notes": ["Ir(C2H4)2(Cp)* is bound differently on the clean face (C to 1 Ir), so the two faces' values are of unlike states."], "run_times": ["a search for a fragment's layers with the learned potential PET-MAD (230 atoms): 4,885 s on 16 vCPUs (AMD EPYC).", "anneals by molecular dynamics, and relaxations with a learned potential, and not DFT (170 atoms): 148 s on one shared H100.", "relaxations with a learned potential, and not DFT, 2 runs (170 to 193 atoms): 1 to 3 s each on one shared H100.", "rev-vdW-DF2 relaxation of a slab in our DFT code, 9 runs (170 to 193 atoms): 290 to 4,018 s each on 16 vCPUs (AMD EPYC, Intel Xeon).", "a run of our DFT code that needed more memory, 4 runs (170 to 193 atoms): 323 to 1,524 s each on 16 vCPUs (AMD EPYC, Intel Xeon).", "rev-vdW-DF2 single point on a slab in our DFT code, with a search for lower electronic states, 3 runs (170 to 193 atoms): 830 to 1,209 s each on 32 vCPUs (AMD EPYC, Intel Xeon).", "a search for a fragment's poses with the learned potential PET-MAD (173 atoms): 1,392 s on 16 vCPUs (AMD EPYC).", "a search for a fragment's poses among spectators with the learned potential PET-MAD (193 atoms): 829 s on 16 vCPUs (AMD EPYC).", "r²SCAN+rVV10 single point on a slab in our DFT code, with a search for lower electronic states, 2 runs (170 to 193 atoms): 1,537 to 1,599 s each on 16 vCPUs (Intel Xeon).", "optB88-vdW single point on a slab in our DFT code, with a search for lower electronic states, 2 runs (170 to 193 atoms): 302 to 418 s each on 16 vCPUs (AMD EPYC, Intel Xeon).", "RPBE single point on a slab in our DFT code, with a search for lower electronic states, 2 runs (170 to 193 atoms): 473 to 699 s each on 16 vCPUs (Intel Xeon).", "rev-vdW-DF2 single point on a slab in our DFT code, with a search for lower electronic states (170 atoms): 263 s on 16 vCPUs (Intel Xeon).", "a run of our DFT code that needed more memory (193 atoms): 865 s on 32 vCPUs (AMD EPYC).", "rev-vdW-DF2 single point on a slab in our DFT code, with a search for lower electronic states (193 atoms): 1,028 s on 60 vCPUs (AMD EPYC).", "rev-vdW-DF2 force constants of an adsorbate by finite differences in our DFT code, 4 runs (193 atoms): 3,100 to 7,357 s each on 16 vCPUs (Intel Xeon)."]}